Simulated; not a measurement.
{"formula": "NiPd3O6", "space_group": "Cmmm", "property": "magnetic ground state among collinear orders", "method": {"name": "r²SCAN+U (U = 2.4 eV on Ni)", "program": "dft", "known_error": "On oxides and halides with a U in our tests, it told rightly whether a magnet has a net moment or is an antiferromagnet in 158 of 184, missed measured ordered moments by 0.3 μB on average, and gave an order to 10 of 11 that really have none. Its competing phases and elements may have used any of our builds. Put on one zero, their energies agreed within 0.13 meV per atom in nine of ten, but about one magnetic run in fifty ended in another state."}, "notes": ["The moments are spins alone, and a site's is that within a sphere whose radius is about 0.4 of its atom's shortest bond.", "In our tests on oxides of divalent Mn or Ni, the gap in r²SCAN with a U was mostly too narrow, by up to 1.8 eV."], "caution": "Some of these results are doubtful; see the notes after them.", "structure": {"cell": {"a": 7.149, "b": 9.861, "c": 3.096}, "sites": [["Ni", "2a", 0, 0, 0], ["Pd", "2b", 0.5, 0, 0], ["Pd", "4f", 0.25, 0.25, 0.5], ["O", "4j", 0, 0.1474, 0.5], ["O", "8p", 0.2079, 0.3735, 0]], "relaxed_in": "r²SCAN+U (U = 2.4 eV on Ni)", "starting_structure": "a calculated one from the Alexandria database"}, "values": {"magnetic_order": "antiferromagnetic", "kind_of_order_is_decided_in_this_method": true, "net_moment_μB_per_formula_unit": 0.0, "site_moments_μB": {"Ni": [1.72, -1.72]}, "list_of_orders": [{"order": "the ground state's order (spins opposed in all of the Ni–Ni pairs at 3.10 Å and all at 6.09 Å)", "energy_meV_per_magnetic_atom": -9.2}, {"order": "spins opposed in all of the Ni–Ni pairs at 3.10 Å and half at 6.09 Å", "energy_meV_per_magnetic_atom": -6.9}, {"order": "spins opposed in half of the Ni–Ni pairs at 3.10 Å and all at 6.09 Å", "energy_meV_per_magnetic_atom": -5.8}, {"order": "spins opposed in all of the Ni–Ni pairs at 3.10 Å and none at 6.09 Å", "energy_meV_per_magnetic_atom": -4.9}, {"order": "parallel spins", "energy_meV_per_magnetic_atom": 0}]}, "ground_state": {"method": "r²SCAN+U", "program": "dft", "energy_above_hull_meV_per_atom": 0}, "notes_on_the_results": {"notes": ["By their coarse meshes of k-points, the list's energies can be several meV off.", "Spins are opposed in all of the Ni–Ni pairs at 3.10 Å.", "This is the lowest state found from nine collinear starts. The list's distances and energies, per Ni, are from rougher runs with fewer k-points, on the structure relaxed from parallel spins. With the full k-points, and relaxed only where that promised a gain, this state lies 9.2 meV per Ni below parallel spins. Relaxing this order promised next to no gain, so its structure is the one to which the parallel start relaxed. The list leaves out further states, from −3.1 up.", "The electrons with a U may settle in several states, and this is the lowest that a search found in this cell."]}}